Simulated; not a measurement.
{"formula": "NbMo2Se4S2", "space_group": "R3m", "property": "magnetic moments under pressure", "method": {"name": "r²SCAN+rVV10, from cells of slightly less and more volume with the shape and atoms relaxed, at 0 K", "program": "dft", "known_error": "In our tests of r²SCAN on three strongly magnetic metals, the net moment's fall with pressure was within 12% of the measured one in two of them, but three times too small in YFe₂, and in 29 crystals whose d ln m/d ln V was 1 or more, another meta-GGA found no magnetic order in half, and typically differed by a factor of two in the rest."}, "notes": ["Its molecules, chains or layers are only weakly bound to one another, so the modulus, and any slope per GPa, is rough."], "caution": "The crystal's structure or ground state is in some doubt; see the notes after the results.", "values": {"log_moment_slope_with_log_volume": 1.22, "hydrostatic_bulk_modulus_GPa": 39.4}, "structure": {"cell": {"a": 3.321, "c": 57.361}, "sites": [["Nb", "3a", 0, 0, 0], ["Mo", "3a", 0, 0, 0.223], ["Mo", "3a", 0, 0, 0.7766], ["Se", "3a", 0, 0, 0.0812], ["Se", "3a", 0, 0, 0.1387], ["Se", "3a", 0, 0, 0.8609], ["Se", "3a", 0, 0, 0.9185], ["S", "3a", 0, 0, 0.306], ["S", "3a", 0, 0, 0.3606]], "relaxed_in": "r²SCAN+rVV10", "starting_structure": "a calculated one from the Alexandria database"}, "ground_state": {"method": "r²SCAN+rVV10", "program": "dft", "energy_above_hull_meV_per_atom": 6, "magnetic_order": "antiferromagnetic", "kind_of_order_is_decided_in_this_method": false}, "notes_on_the_results": {"notes": ["With 2% less and more volume (steps of 0.02 in ln V), and the shape and atoms relaxed, in the same magnetic order, the pressure changes by +0.89 and −0.69 GPa, which is a bulk modulus of 39.4 GPa. Each 1% of volume changes a by 0.12% and c by 0.76%.", "The integral of the spin density's size, which is 0.09 μB per atom, changes by −2.98% when squeezed and by +1.91% when stretched, so d ln m/d ln V is 1.22.", "The remaining notes are on the crystal's structure and ground state.", "The crystal's relaxation began in space group P3m1 with 9 atoms in the primitive cell, and didn't keep that symmetry.", "The magnetic order is undecided, since the lowest states are too close to rank with confidence. DFT often gives a metal weak moments that the real one lacks, so this one's may not be real."]}, "run_times": {"this_property": ["r²SCAN+rVV10 relaxation in a fixed cell, 7 runs (18 atoms, 288 k-points, spin-polarised): from 69 s (1 step) to 7.9 min (5 steps) on 16 vCPUs (AMD EPYC), summing to 28 min."]}}